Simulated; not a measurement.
{"formula": "BaMg30FeO32", "space_group": "P4/mmm", "property": "relaxed structure and formation energy", "method": {"name": "r²SCAN+U (U = 2.5 eV on Fe)", "program": "dft", "known_error": "On oxides and halides with a U in our tests, it missed measured formation enthalpies by 0.03 eV per atom and volumes by 1% on average. Its competing phases and elements may have used any of our builds. Put on one zero, their energies agreed within 0.13 meV per atom in nine of ten, but about one magnetic run in fifty ended in another state."}, "notes": ["A learned potential took the relaxation's first steps, and DFT finished it. No distortion of lower symmetry was looked for, except any that an order of spins or orbitals brings, so the crystal may be unstable against one.", "The hull is built from a list of measured and predicted phases of these elements, in the same method. Most of those were relaxed by a learned potential and then loosely by DFT, which in a few left the potential's cell as it was.", "The energies of the metals with a U, and of O₂, F₂ and Cl₂, each have a shift that is fitted to measured formation enthalpies.", "A label such as Mg1 counts that element's sites, in the structure's order.", "The formation energy is relative to bcc Ba, hcp Mg, Fe's fitted energy and O₂'s fitted energy.", "In our tests on oxides, the gap in r²SCAN with a U missed measured ones by 0.5 eV on average, and was about as often too wide as too narrow.", "r²SCAN+U can choose the wrong magnetic order, or give one to a crystal that really has none."], "caution": "Some of these results are doubtful; see the notes after them.", "structure": {"cell": {"a": 8.569, "c": 8.529}, "sites": [["Ba", "1a", 0, 0, 0], ["Mg", "1c", 0.5, 0.5, 0], ["Mg", "1d", 0.5, 0.5, 0.5], ["Mg", "2e", 0, 0.5, 0.5], ["Mg", "2f", 0, 0.5, 0], ["Mg", "4j", 0.2574, 0.2574, 0], ["Mg", "4k", 0.2501, 0.2501, 0.5], ["Mg", "8s", 0.2594, 0, 0.257], ["Mg", "8t", 0.2511, 0.5, 0.2512], ["Fe", "1b", 0, 0, 0.5], ["O", "2g", 0, 0, 0.2778], ["O", "2h", 0.5, 0.5, 0.2511], ["O", "4i", 0, 0.5, 0.2541], ["O", "4l", 0.2784, 0, 0], ["O", "4m", 0.2629, 0, 0.5], ["O", "4n", 0.2557, 0.5, 0], ["O", "4o", 0.2525, 0.5, 0.5], ["O", "8r", 0.2492, 0.2492, 0.2495]], "relaxed_in": "r²SCAN+U (U = 2.5 eV on Fe)", "before_relaxation": {"source": "a calculated one from the Materials Project", "space_group": "P4/mmm", "cell": {"a": 8.672, "c": 8.646}, "sites": [["Ba", "1a", 0, 0, 0], ["Mg", "1c", 0.5, 0.5, 0], ["Mg", "1d", 0.5, 0.5, 0.5], ["Mg", "2e", 0, 0.5, 0.5], ["Mg", "2f", 0, 0.5, 0], ["Mg", "4j", 0.2574, 0.2574, 0], ["Mg", "4k", 0.25, 0.25, 0.5], ["Mg", "8s", 0.2591, 0, 0.2572], ["Mg", "8t", 0.2508, 0.5, 0.2509], ["Fe", "1b", 0, 0, 0.5], ["O", "2g", 0, 0, 0.2776], ["O", "2h", 0.5, 0.5, 0.251], ["O", "4i", 0, 0.5, 0.2545], ["O", "4l", 0.2788, 0, 0], ["O", "4m", 0.2619, 0, 0.5], ["O", "4n", 0.2557, 0.5, 0], ["O", "4o", 0.2521, 0.5, 0.5], ["O", "8r", 0.2489, 0.2489, 0.2493]]}}, "values": {"formation_energy_eV_per_atom": -2.908, "energy_above_hull_meV_per_atom": 90, "band_gap_eV": 3.03, "density_g_per_cm3": 3.8, "volume_Å3_per_atom": 9.79, "magnetic_order": "ferromagnetic", "kind_of_order_is_decided_in_this_method": false, "net_moment_μB_per_formula_unit": 4.0, "dimensions_of_bonding": 3, "is_polar": false, "nearest_neighbours_Å": {"Fe–O": 1.9, "Mg–O": 1.9, "Ba–O": 2.37}, "neighbours": {"Ba": "6 O (2 at 2.37 and 4 at 2.39 Å) [BaO₆ octahedron]", "Mg1, Mg2 and Mg3": "6 O at 2.03 to 2.16 Å [MgO₆ octahedron]", "Mg4": "6 O (2 at 1.90, 2 at 2.17 and 2 at 2.19 Å, the nearest two 180° apart) [MgO₆ octahedron, uneven bonds]", "Mg5, Mg6, Mg7 and Mg8": "6 O at 2.06 to 2.23 Å [MgO₆ octahedron, angles 85 to 99°]", "Fe": "6 O (2 at 1.90 and 4 at 2.25 Å, the nearest two 180° apart) [FeO₆ octahedron, uneven bonds]", "O1": "1 Fe at 1.90 Å, 4 Mg at 2.23 Å and 1 Ba at 2.37 Å", "O2, O3, O6, O7 and O8": "6 Mg at 2.06 to 2.19 Å", "O4": "5 Mg (1 at 1.90, 2 at 2.20 and 2 at 2.21 Å) and 1 Ba at 2.39 Å", "O5": "5 Mg (1 at 2.03, 2 at 2.07 and 2 at 2.15 Å) and 1 Fe at 2.25 Å"}, "shortest_distances_of_other_pairs_Å": {"Mg–Mg": 2.92, "Mg–Fe": 3.03, "Ba–Mg": 3.12}, "lowest_mixture_of_other_formulas": [{"formula": "MgO", "space_group": "Fm-3m", "share_of_atoms": 0.938, "formation_energy_eV_per_atom": -3.047, "structure_is_from": "the Materials Project"}, {"formula": "Ba3Fe2O6", "space_group": "I4/mmm", "share_of_atoms": 0.057, "formation_energy_eV_per_atom": -2.464, "structure_is_by_analogy": true}, {"formula": "Fe", "share_of_atoms": 0.005}], "energy_above_that_mixture_meV_per_atom": 90}, "notes_on_the_results": {"notes": ["Another state ties with parallel spins, which are shown by convention.", "Through its 6 O, Ba shares edges with 12 Mg, and corners with 4 Mg and 2 Fe. Through its 6 O, each Mg shares edges with 0 to 1 Ba, 10 to 12 Mg and 0 to 1 Fe, and corners with 0 to 2 Ba, 4 to 6 Mg (Mg–O–Mg 171 to 180°) and 0 to 2 Fe. Through its 6 O, Fe shares edges with 12 Mg, and corners with 2 Ba and 4 Mg.", "No other structure of this formula was found to lie lower.", "The lowest calculated mixture of competing phases rests on the fitted energy of Fe, with which that metal's compounds are usually off by 0.1 eV for each of its atoms, and seldom by over 0.3. Alloys and other metal-rich compounds of Fe are left out in r²SCAN+U, and one of them might lower the mixture.", "The magnetic order is undecided, since the lowest states are too close to rank with confidence. The spins lie 8.5 Å or more apart and hardly couple, so they would be paramagnetic at all but the lowest temperatures.", "Occupations of the d shells' natural orbitals, out of 1 for each spin, with U = 2.5 eV on Fe: Fe, majority 1.00 × 4, 0.98 and minority 0.98, 0.18, 0.07, 0.05 × 2.", "The electrons with a U may settle in several states, and this is the lowest that a search found in this cell.", "Whether the band gap is direct is left open, since the calculated cell is nearly 32 copies of a smaller one, whose bands it folds together."]}, "run_times": {"relaxation_and_ground_state": ["The learned potential PET-OMat, first guess at the structure, which DFT may not use (64 atoms): 8 s on 4 vCPUs (Intel Xeon).", "r²SCAN+U single point, 13 runs (spin-polarised): from 10 s (64 atoms, 3×3×3 k-mesh) to 47 s (64 atoms, 54 k-points) on 16 vCPUs, summing to 5.1 min.", "r²SCAN+U single point (64 atoms, 3×3×3 k-mesh, light settings): 21 s on 4 vCPUs (Intel Xeon).", "r²SCAN+U search for the lowest filling of the orbitals (64 atoms, 4 k-points, spin-polarised, light settings): 39 s on 16 vCPUs (Intel Xeon).", "r²SCAN+U search for the lowest filling of the orbitals (64 atoms, 4 k-points, spin-polarised, light settings): 56 s on 4 vCPUs (Intel Xeon).", "r²SCAN+U relaxation (64 atoms, 3×3×3 k-mesh, spin-polarised, 5 steps): 43 s on 16 vCPUs (Intel Xeon).", "r²SCAN+U single point with band energies, 2 runs (64 atoms, 54 k-points, spin-polarised): 64 s (bands at 31 k-points) and 1.9 min (bands at 54 k-points) on 16 vCPUs (Intel Xeon).", "Together these used 2.6 vCPU-hours."]}}